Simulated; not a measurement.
{"formula": "MnVO3", "space_group": "P-1", "property": "altermagnetism and spin splitting", "method": {"name": "r²SCAN+U (U = 1.7 eV on Mn and 1 eV on V)", "program": "dft", "known_error": "Its classing of a given order agreed with a second analysis for all 137 antiferromagnets in our tests, so it is as sure as the calculated order and structure."}, "notes": ["These values belong to the calculated collinear order, which may well not be the real one, and another order would have others.", "In the calculated order, spins are opposed in all of the V–V pairs at 2.90 Å and in all of the Mn–V pairs at 2.96 Å. The real crystal's pattern can be another.", "The remaining notes are on the crystal's structure and ground state.", "In our tests on oxides, the gap in r²SCAN with a U missed measured ones by 0.5 eV on average, and was about as often too wide as too narrow.", "r²SCAN+U can choose the wrong magnetic order, or give one to a crystal that really has none.", "With a U, an order of the d orbitals can distort a crystal far more than it really does."], "caution": "The crystal's structure or ground state is in some doubt; see the notes after the results.", "structure": {"cell": {"a": 5.012, "b": 5.099, "c": 5.515, "alpha": 62.56, "beta": 64.61, "gamma": 61.57}, "sites": [["Mn", "2i", 0.1449, 0.1371, 0.08], ["V", "2i", 0.354, 0.3365, 0.4521], ["O", "2i", 0.0751, 0.4464, 0.2714], ["O", "2i", 0.2805, 0.9343, 0.7293], ["O", "2i", 0.4713, 0.7141, 0.2645]], "relaxed_in": "r²SCAN+U (U = 1.7 eV on Mn and 1 eV on V)", "starting_structure": "a calculated one from the Open Quantum Materials Database"}, "values": {"is_altermagnet": false, "largest_spin_moment_within_a_sphere_μB": 4.07}, "ground_state": {"method": "r²SCAN+U", "program": "dft", "energy_above_hull_meV_per_atom": 13, "magnetic_order": "antiferromagnetic"}, "notes_on_the_results": {"notes": ["It isn't an altermagnet, since a translation takes one spin's atoms to the other's, which makes the two spins' bands the same at every k-point. None of the orders that were searched is one.", "The remaining notes are on the crystal's structure and ground state.", "The crystal's relaxation began in space group R-3 with 10 atoms in the primitive cell, and didn't keep that symmetry.", "The pattern of the opposed spins is in doubt, since the order that was lowest in rougher runs seems to lack a change of structure by which the ground state gained.", "Against the structure on which the magnetic orders were first compared, the lowest one's relaxation strains the crystal by up to 2.9% and shifts atoms by up to 0.08 Å."]}}